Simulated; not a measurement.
{"formula": "Ba2GaSnP", "space_group": "P2_1/m", "property": "Seebeck coefficient against doping and temperature", "of": {"carriers": "holes"}, "method": {"name": "Boltzmann equation at a constant relaxation time, on HSE06's bands with spin–orbit coupling, as our own script fitted them to its levels and r²SCAN's", "program": "The DFT code and BoltzTraP2 26.3.1", "known_error": "In our tests on five undoped semimetals at 300 K, it had the wrong sign in two, and missed the measured coefficients by 8 to 79 μV/K, while it gave another, Fe₂VAl, a false gap of about 1 eV. In later tests with the DFT code on ScAs and WSi₂, whose bands overlap by over 1 eV, it had the right signs, and missed their small coefficients by up to 7 μV/K. In our tests on 16 doped crystals with gaps under 1 eV in r²SCAN, it missed 66 measured coefficients by 20 μV/K in the median, and nine in ten by under 70. Our checks add no k-points between the lines that a note describes, so a value can occasionally be off by several times what they show, above all where many bands cross near an edge, as in a supercell."}, "notes": ["The undoped values hang on the gap, and the coefficient above all on the assumption that electrons and holes have the same relaxation time.", "Each mass is that of one parabolic band with as many holes and the same conductivity or Seebeck coefficient. Those are of the holes alone, and count the undoped crystal's own among them.", "While one sign of carrier conducts, the coefficient depends on how the relaxation time changes with energy, and not on its length. The second set of values has scattering in proportion to the density of states, which in doped crystals missed measurements by more, nearly always falling short, and sometimes had the wrong sign.", "The highest power factor is sought among the dopings of 10¹⁷ to 10²¹ per cm³ that give the coefficient the carriers' own sign, and leave the Fermi level within 0.5 eV of the gap.", "Doping only moves the Fermi level in the static crystal's bands, which is crude at 10²¹ per cm³. Phonon drag and polarons are left out, and whether the crystal can be so doped or so heated isn't calculated."], "caution": "Some of these results are doubtful; see the notes after them.", "structure": {"cell": {"a": 7.852, "b": 4.573, "c": 10.045, "beta": 107.56}, "sites": [["Ba", "2e", 0.1965, 0.25, 0.3975], ["Ba", "2e", 0.233, 0.25, 0.9675], ["Ga", "2e", 0.5208, 0.25, 0.7411], ["Sn", "2e", 0.6711, 0.25, 0.3001], ["P", "2e", 0.8254, 0.25, 0.8263]], "relaxed_in": "r²SCAN+rVV10", "starting_structure": "a calculated one from the Alexandria database"}, "values": {"net_doping_per_cm3": [1e+18, 1e+19, 1e+20, 1e+21], "seebeck_coefficient_microvolt_per_K": {"300 K": [368, 194, 68, 22], "600 K": [115, 221, 122, 36], "900 K": [64, 106, 155, 54]}, "seebeck_coefficient_with_scattering_by_density_of_states_microvolt_per_K": {"300 K": [322, 142, 25, -79], "600 K": [229, 200, 64, -65], "900 K": [163, 163, 96, -43]}, "seebeck_coefficient_by_axis_microvolt_per_K": {"best conducting": {"300 K": [373, 195, 69, 22], "600 K": [192, 244, 124, 35], "900 K": [128, 158, 161, 52]}, "second": {"300 K": [356, 193, 67, -2], "600 K": [-112, 163, 117, 17], "900 K": [-115, -40, 138, 44]}, "third": {"300 K": [308, 182, 39, 103], "600 K": [-81, 9, 77, 139], "900 K": [-118, -117, 59, 155]}}, "conductivity_over_relaxation_time_1e18_per_ohm_m_s": {"300 K": [0.13, 1.2, 10, 42], "600 K": [0.78, 1.4, 9.5, 39], "900 K": [2.8, 3.0, 8.3, 35]}, "conductivity_over_relaxation_time_by_axis_1e18_per_ohm_m_s": {"best conducting": {"300 K": [0.32, 3.0, 26, 110], "600 K": [1.7, 3.3, 24, 100], "900 K": [6.1, 6.9, 21, 91]}, "second": {"300 K": [0.051, 0.48, 4.0, 11], "600 K": [0.42, 0.56, 3.6, 11], "900 K": [1.5, 1.4, 3.1, 11]}, "third": {"300 K": [0.018, 0.16, 1.0, 3.5], "600 K": [0.19, 0.21, 0.83, 3.3], "900 K": [0.68, 0.66, 0.77, 3.3]}}, "undoped_seebeck_coefficient_microvolt_per_K": {"300 K": 157, "600 K": 87, "900 K": 59}, "undoped_seebeck_coefficient_with_scattering_by_density_of_states_microvolt_per_K": {"300 K": 421, "600 K": 228, "900 K": 162}, "undoped_seebeck_coefficient_by_axis_microvolt_per_K": {"best conducting": {"300 K": 293, "600 K": 172, "900 K": 124}, "second": {"300 K": -250, "600 K": -157, "900 K": -123}, "third": {"300 K": -1, "600 K": -87, "900 K": -119}}, "undoped_conductivity_over_relaxation_time_1e18_per_ohm_m_s": {"300 K": 0.026, "600 K": 0.75, "900 K": 2.7}, "undoped_conductivity_over_relaxation_time_by_axis_1e18_per_ohm_m_s": {"best conducting": {"300 K": 0.056, "600 K": 1.6, "900 K": 6.0}, "second": {"300 K": 0.016, "600 K": 0.43, "900 K": 1.5}, "third": {"300 K": 0.0064, "600 K": 0.19, "900 K": 0.69}}, "undoped_carriers_of_each_sign_per_cm3": {"300 K": 1.4e+17, "600 K": 4.7e+18, "900 K": 2e+19}, "fermi_level_below_the_valence_band_top_eV": {"300 K": [-0.05, 0.02, 0.16, 0.48], "600 K": [-0.07, -0.02, 0.14, 0.45], "900 K": [-0.05, -0.04, 0.1, 0.4]}, "conductivity_mass_in_electron_masses": {"300 K": [0.23, 0.23, 0.27, 0.67], "600 K": [0.26, 0.26, 0.3, 0.72], "900 K": [0.32, 0.32, 0.35, 0.8]}, "seebeck_mass_in_electron_masses": {"300 K": [0.41, 0.42, 0.5, 0.73], "600 K": [0.46, 0.46, 0.5, 0.6], "900 K": [0.5, 0.5, 0.52, 0.61]}, "highest_power_factor_over_relaxation_time_1e10_W_per_m_K2_s": {"300 K": 5.1, "600 K": 14, "900 K": 21}, "doping_at_that_power_factor_per_cm3": {"300 K": 3e+19, "600 K": 8e+19, "900 K": 2e+20}, "seebeck_coefficient_at_that_power_factor_microvolt_per_K": {"300 K": 121, "600 K": 136, "900 K": 133}, "gap_of_these_bands_eV": 0.25}, "ground_state": {"method": "r²SCAN+rVV10", "program": "dft", "energy_above_hull_meV_per_atom": 10, "magnetic_order": "none"}, "notes_on_the_results": {"notes": ["The bands are r²SCAN's, corrected by a fit to HSE06's own levels at 38 k-points. Near the edges the fit misses a point that is left out of it by about 2 meV, on average.", "The bands have a gap of 0.25 eV, against a gap of 0.04 eV in r²SCAN with spin–orbit coupling. HSE06 was made self-consistent on a thin k-mesh, which can widen a narrow gap by about 0.05 eV.", "Within 0.3 eV of their top, the valence bands have maxima at Γ (one valley).", "The sums count the calculated bands' states within 1.2 eV of the band edges, with BoltzTraP2's limit on the Fermi function's argument (fd._FD_XMAX) set to 60. For the second set, our script finds the mean squared velocity at each energy in bins of 0.005 meV, on up to eight randomly shifted k-meshes.", "BoltzTraP2 interpolated the bands from 1,175 k-points that symmetry leaves distinct, and misses further points near the edges by about 1 meV. The crystal's lattice planes lie up to 9.6 Å apart, so each k-point near a band edge was put on a line of 12 across the zone, at right angles to those planes. As a check, the sums were repeated with lines of half as many, and with a Fourier series that is smoother from one line to the next, and on a coarser mesh of the interpolated bands, each time with other random shifts. That changes the given tables of Seebeck coefficients and conductivities by 2% or less, with a coefficient's size taken as at least 86 μV/K and at most 500.", "If the real crystal has a gap, even HSE06 may leave it too narrow or closed, since the structure was relaxed without one, which can move the bonds that set it.", "The undoped crystal's own electrons and holes change the coefficient by 10 μV/K or more up to 10¹⁸ per cm³ at 300 K, up to 10¹⁹ at 600 K and up to 10²⁰ at 900 K, and the second set's often at heavier doping and lower temperature too. Those values hang on the gap, and on giving electrons and holes the same relaxation time.", "The values without an axis are for grains of all orientations side by side. In so low a symmetry the axes are the conductivity's principal ones, which are found anew at each doping and temperature. It can conduct under 5% as well along the third as it does at best, so the coefficient there is of little use, and a few carriers of the other sign can set it.", "The remaining notes are on the crystal's structure and ground state.", "The ground state's bands, in r²SCAN+rVV10, touch or overlap only slightly, and that functional can close a real gap."]}, "run_times": {"this_property": ["r²SCAN single point (10 atoms, 32 k-points): 5 s on 4 vCPUs (AMD EPYC).", "r²SCAN single point (10 atoms, 270 k-points): 7 s on 16 vCPUs (AMD EPYC).", "r²SCAN single point with band energies, 3 runs (10 atoms, 140 k-points): from 8 s (bands at 15 k-points) to 30 s (bands at 201 k-points) on 16 vCPUs (Intel Xeon), summing to 51 s.", "r²SCAN single point with band energies (10 atoms, 140 k-points, bands at 9 k-points): 13 s on 4 vCPUs (AMD EPYC).", "r²SCAN+SOC single point with band energies, 8 runs (10 atoms, 144 k-points): from 23 s (bands at 9 k-points) to 2.1 min (bands at 87 k-points) on 16 vCPUs, summing to 6.6 min.", "Gaussian-process model of a hybrid's correction to the bands, 3 runs: 2 s each on 4 vCPUs (Intel Xeon), summing to 6 s.", "HSE06+SOC single point with band energies, 2 runs (10 atoms, 12 k-points, light settings): 76 s (bands at 14 k-points) and 1.7 min (bands at 18 k-points) on 16 vCPUs (AMD EPYC).", "r²SCAN+SOC single point with band energies, 6 runs (10 atoms, 144 k-points): from 53 s (bands at 115 k-points) to 3.6 min (bands at 116 k-points) on 16 vCPUs (Intel Xeon), summing to 12 min.", "BoltzTraP2, band interpolation and Boltzmann transport, 4 runs (10 atoms, 8 bands): from 18 s to 52 s (both of those: 1,175 irreducible k-points) on 4 vCPUs (AMD EPYC), summing to 2.4 min.", "BoltzTraP2, band interpolation and search for valleys (10 atoms, 8 bands, 490 irreducible k-points): 14 s on 4 vCPUs (AMD EPYC).", "Together these used 6.3 vCPU-hours."]}}